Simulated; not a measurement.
{"formula": "C2H3ClCu2N4S", "space_group": "C2/c", "property": "spin–orbit splittings at the band edges", "method": {"name": "r²SCAN with spin–orbit coupling", "program": "dft", "known_error": "In our tests on 11 semiconductors with no atom heavier than tellurium, r²SCAN's split-off energies were typically 5% under the measured ones (in Carrier and Wei, arXiv:cond-mat/0403409), while its gaps are usually too narrow, and its spin splittings have had only one test against measurement (Sakano et al., arXiv:1205.3005)."}, "notes": ["The bands, and so the gap, were made self-consistent with spin–orbit coupling, with no atom moved.", "The crystal has an inversion, which with time reversal keeps every level twofold, so no band's spins are split.", "Coordinates of k are in the reciprocal axes of the conventional cell.", "The remaining notes are on the crystal's structure and ground state.", "r²SCAN+rVV10 puts Cu's and Ag's filled d levels too high, so such a compound's gap is typically 0.6 to 1.1 eV too narrow, and can close."], "values": {"r²SCAN_gap_without_the_coupling_eV": 2.47, "r²SCAN_gap_with_the_coupling_eV": 2.45, "valence_top_at": "Γ", "conduction_bottom_at": "near k = (0, 0.44, 0)", "valence_spin_splitting_meV": 0, "valence_spin_splitting_coefficient_α_eV_Å": 0, "conduction_spin_splitting_meV": 0, "conduction_spin_splitting_coefficient_α_eV_Å": 0}, "structure": {"cell": {"a": 11.388, "b": 6.917, "c": 17.15, "beta": 102.66}, "sites": [["Cu", "8f", 0.1365, 0.118, 0.0025], ["Cu", "8f", 0.1363, 0.2768, 0.8099], ["C", "8f", 0.0986, 0.3307, 0.4004], ["C", "8f", 0.1901, 0.1318, 0.6505], ["N", "8f", 0.009, 0.2028, 0.6521], ["N", "8f", 0.0116, 0.1477, 0.5793], ["N", "8f", 0.12, 0.1952, 0.6982], ["N", "8f", 0.1251, 0.0963, 0.5767], ["H", "8f", 0.0011, 0.3455, 0.3816], ["H", "8f", 0.1232, 0.1807, 0.4149], ["H", "8f", 0.1324, 0.4252, 0.4511], ["S", "8f", 0.156, 0.4021, 0.3143], ["Cl", "8f", 0.2212, 0.3709, 0.087]], "relaxed_in": "r²SCAN+rVV10", "starting_structure": "a measured one from the Crystallography Open Database"}, "ground_state": {"method": "r²SCAN+rVV10", "program": "dft", "energy_above_hull_meV_per_atom": 311, "magnetic_order": "none"}, "notes_on_the_results": {"notes": ["Without the coupling, neither edge is a threefold level that lies clear of the other bands, so no split-off energy is given."]}, "run_times": {"this_property": ["r²SCAN single point, 2 runs (52 atoms): 9 s (15 k-points) and 19 s (72 k-points) on 16 vCPUs (AMD EPYC).", "r²SCAN single point with band energies, 2 runs (52 atoms, 15 k-points): 12 s (bands at 26 k-points) and 24 s (bands at 51 k-points) on 16 vCPUs (AMD EPYC).", "r²SCAN+SOC single point with band energies (52 atoms, 15 k-points, with a search for the band edges over many further k-points): 39 s on 16 vCPUs (AMD EPYC).", "Together these used 27 vCPU-minutes."]}}